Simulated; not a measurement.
{"material": "amorphous SiO₂/largely crystalline HfO₂ with an oxide layer of 75% Ra and 25% Y", "family": "dipole layers between amorphous silica and largely crystalline hafnia", "design": {"dopant": "Ra", "codopant": "Y", "share": 25}, "added_cations_1e14_per_cm2": {"Ra": 5.44, "Y": 1.81}, "method": "Learned potentials made this structure. NEP89 quenched the two films, and PET-MAD relaxed them, and then, with every mass set to 25 u, melted the middle of the stack at 5000 K, held it at 3200 K for 4.5 ps, cooled it to 1400 K in 9 ps and then to 100 K, and relaxed it. r²SCAN at 500 eV (PAW, Γ point, dipole correction) then relaxed it for up to 12 steps, towards 0.12 eV/Å. Atoms tagged 0 stayed where the potentials put them, and those tagged 2 moved as one body. The undoped stacks' and crystalline oxides' values were calculated beforehand in the DFT code, with the same PAW files. A threshold shift is the vacuum step of a blank, which is the same stack with a layer of HfO₂, less this stack's.", "check_against_measurements": "This method missed its check: for six elements, differences between mean shifts were 0.32 V off, where 0.25 was allowed and predicting no change gives 0.44. That supports a large change's direction, and not its size. The other quantities are unchecked. No measured shift was compared for Ra. Measured with Y alone, in other stacks: −0.14 V for 0.1 nm of its oxide, and −0.22 V for 0.7 nm (Zheng et al., IEEE Transactions on Electron Devices, 2022).", "limits": "There is no silicon channel, gate metal or fixed charge, and the layer was put at the interface by hand. The potentials have no explicit long-range electrostatics. PET-MAD's energies favour large dipoles more than r²SCAN's do, so it probably exaggerates differences between layers. The slab's free faces can set its gap. The melt's height is fixed by an assumed volume for each oxide, which the added thickness mostly repeats.", "note": "This is one small glass. Its step scatters from glass to glass by 0.6 to 1.2 V, depending on the layer, so only the mean of many is a prediction. A state's shares are as the DFT code divides it among the atoms, and another division would give other shares.", "zero_of_the_shifts": "The blank only adds HfO₂ to HfO₂, which should shift nothing, yet its vacuum step lies 0.26 ± 0.05 V from that of the stack with no layer, for an unknown cause. So the zero of these shifts is unsure by about that much, and those from the blank were mostly more negative than the measured ones.", "threshold_shift_of_all_cells_V": {"mean": -0.952, "standard_error": 0.089, "cells": 128, "mean_from_the_stack_with_no_layer": -0.687}, "r2SCAN": {"vacuum_step_hafnia_less_silica_eV": -1.652, "slab_gap_eV": 3.731, "highest_filled_state_shares": {"Si": 0.02, "O": 0.95, "Hf": 0.01, "Ra": 0.01, "Y": 0.0}, "lowest_empty_state_shares": {"Si": 0.0, "O": 0.45, "Hf": 0.54, "Ra": 0.0, "Y": 0.0}, "threshold_shift_V": 0.112, "largest_force_left_eV_per_angstrom": 0.086, "dopants": {"Ra": {"effective_coordination_number": 6.23, "oxygen_bond_angstrom": 2.843, "share_of_its_oxygens_on_Si": 0.42, "share_of_its_oxygens_on_Hf": 0.67}, "Y": {"effective_coordination_number": 5.11, "oxygen_bond_angstrom": 2.234, "share_of_its_oxygens_on_Si": 0.73, "share_of_its_oxygens_on_Hf": 0.27}}, "Si_O_Si_bridges": 42, "oxygens_on_one_Si": 12, "O_O_bonds": 0}, "structure_from_the_learned_potentials": {"cell_angstrom": [10.5, 10.5, 31.0], "elements": "Si O Si O O O O Si Si Si O Si Si O O O O O Si O O O Si Si O O Si O O Si Si O Si O O O O O Si O O Si O O O O O Si Si O O O O Si Si O O O O O O Si Si O O O O Si O Si O O O Hf Hf O Hf Hf O Hf Hf O O O O O O O O O Hf Hf Hf O O O O O O O Hf Hf Hf Hf O O O O Hf O O O Hf O O Hf O O O O O Hf O O O O O Hf O O O O Hf O Hf Hf Hf Hf O O O O O Hf O Ra Ra O O Ra O O Ra O O O Ra O Y Y Ra", "tags": "11111001000011011001110101010110000100111000010100101100000111001011101122211121121121111122211112121112121211111212221211212212111211111211122111111111111111111", "positions_angstrom": [[6.309, 7.142, 9.932], [8.74, 6.854, 10.96], [0.586, 3.466, 10.849], [0.74, 10.02, 12.492], [7.174, 0.601, 10.136], [4.228, 0.771, 6.444], [3.615, 0.023, 8.798], [10.162, 6.191, 10.531], [8.544, 1.323, 6.56], [1.654, 8.799, 7.064], [7.317, 7.693, 6.541], [6.32, 3.353, 6.596], [7.777, 6.556, 12.238], [6.729, 3.275, 10.821], [10.498, 6.438, 8.985], [0.183, 5.441, 16.558], [6.328, 6.534, 11.47], [3.289, 8.769, 6.895], [4.272, 9.977, 7.413], [6.557, 8.703, 10.308], [9.076, 0.467, 12.916], [7.868, 4.95, 12.679], [1.027, 1.058, 6.275], [5.677, 3.15, 9.569], [3.034, 5.487, 8.461], [4.418, 2.276, 10.066], [7.544, 6.204, 7.183], [6.662, 10.272, 12.564], [8.376, 9.32, 8.424], [3.7, 1.276, 11.12], [6.817, 3.707, 12.382], [3.107, 3.1, 7.57], [0.102, 6.146, 7.405], [7.594, 2.522, 6.011], [7.888, 10.376, 6.144], [7.425, 2.397, 13.159], [9.104, 5.886, 6.876], [1.35, 9.315, 8.606], [10.246, 0.532, 11.734], [9.725, 10.332, 10.356], [9.899, 4.571, 10.712], [2.081, 4.222, 8.105], [1.308, 1.248, 7.88], [0.946, 4.78, 7.098], [2.177, 1.953, 5.497], [10.353, 2.065, 11.249], [8.712, 1.345, 8.204], [6.231, 10.105, 11.016], [7.343, 9.203, 7.144], [6.665, 4.953, 6.603], [3.578, 1.958, 12.535], [1.139, 9.95, 6.017], [4.63, 10.399, 11.127], [4.02, 5.687, 9.713], [8.544, 0.18, 9.328], [5.803, 9.532, 7.536], [6.145, 2.661, 8.074], [0.892, 7.412, 6.755], [7.179, 6.339, 8.762], [5.522, 4.064, 13.248], [1.438, 3.571, 9.47], [7.558, 0.796, 13.445], [2.012, 0.276, 8.992], [4.918, 3.121, 5.759], [3.476, 5.564, 11.208], [10.025, 1.533, 5.915], [1.406, 3.797, 12.173], [9.266, 4.778, 16.995], [5.211, 4.661, 9.39], [3.613, 2.255, 6.27], [4.727, 7.151, 9.515], [6.302, 0.21, 19.297], [2.103, 9.642, 23.654], [9.109, 7.971, 24.785], [0.37, 5.534, 23.176], [0.317, 5.579, 21.01], [9.053, 2.646, 22.678], [9.902, 1.604, 16.69], [9.119, 4.545, 23.682], [0.916, 6.466, 18.514], [5.594, 7.334, 20.893], [7.36, 6.726, 24.912], [6.866, 3.827, 18.999], [7.247, 1.001, 22.316], [5.607, 1.578, 24.359], [0.297, 1.183, 18.418], [6.995, 8.858, 21.246], [0.927, 8.008, 17.254], [4.074, 6.072, 21.245], [5.651, 2.106, 20.692], [3.85, 0.243, 24.192], [7.351, 0.242, 24.203], [5.607, 7.979, 24.778], [4.325, 8.945, 21.016], [3.848, 3.594, 22.179], [3.822, 3.097, 16.955], [9.466, 4.495, 18.641], [3.862, 9.165, 25.495], [9.07, 9.992, 19.969], [9.11, 1.575, 24.375], [0.312, 0.445, 20.347], [2.056, 7.215, 15.743], [5.66, 10.499, 21.155], [3.87, 5.537, 23.175], [7.377, 6.148, 21.177], [2.109, 1.579, 24.357], [0.317, 8.907, 21.48], [2.098, 7.072, 22.978], [7.672, 5.686, 19.125], [4.014, 0.974, 22.328], [9.243, 2.352, 20.551], [2.065, 10.096, 20.029], [2.136, 2.622, 22.594], [5.62, 4.551, 23.672], [9.217, 7.189, 19.349], [0.349, 0.241, 24.202], [5.6, 7.071, 22.972], [3.859, 6.724, 24.915], [9.97, 10.326, 15.867], [0.355, 9.161, 25.503], [1.519, 4.338, 18.664], [7.445, 1.976, 19.534], [7.349, 9.164, 25.503], [6.08, 6.858, 18.995], [2.119, 4.549, 23.673], [0.36, 6.72, 24.921], [7.366, 3.621, 22.178], [7.375, 5.535, 23.174], [1.729, 2.376, 20.583], [7.371, 0.543, 14.996], [1.046, 2.56, 16.051], [5.609, 9.644, 23.643], [2.21, 4.106, 16.561], [0.285, 1.046, 22.364], [0.3, 3.774, 20.138], [8.974, 8.238, 21.062], [5.61, 2.705, 22.669], [2.106, 7.974, 24.783], [2.643, 6.027, 17.328], [8.95, 3.471, 16.113], [0.329, 3.541, 22.341], [9.112, 7.068, 22.977], [9.103, 9.638, 23.657], [2.272, 8.46, 21.215], [2.511, 5.105, 14.787], [10.323, 5.035, 13.784], [7.903, 9.254, 17.56], [0.775, 7.507, 14.25], [8.078, 1.504, 17.729], [4.116, 4.065, 19.443], [8.246, 7.485, 13.458], [8.017, 5.808, 17.068], [2.669, 8.206, 12.018], [3.215, 8.653, 15.469], [0.756, 6.705, 11.548], [2.165, 7.279, 19.738], [6.228, 2.883, 15.795], [2.171, 0.809, 10.525], [9.849, 9.048, 14.029], [3.389, 4.13, 12.866], [2.618, 10.419, 17.367]]}, "structure_after_r2SCAN": {"cell_angstrom": [10.5, 10.5, 31.0], "elements": "Si O Si O O O O Si Si Si O Si Si O O O O O Si O O O Si Si O O Si O O Si Si O Si O O O O O Si O O Si O O O O O Si Si O O O O Si Si O O O O O O Si Si O O O O Si O Si O O O Hf Hf O Hf Hf O Hf Hf O O O O O O O O O Hf Hf Hf O O O O O O O Hf Hf Hf Hf O O O O Hf O O O Hf O O Hf O O O O O Hf O O O O O Hf O O O O Hf O Hf Hf Hf Hf O O O O O Hf O Ra Ra O O Ra O O Ra O O O Ra O Y Y Ra", "tags": "11111001000011011001110101010110000100111000010100101100000111001011101122211121121121111122211112121112121211111212221211212212111211111211122111111111111111111", "positions_angstrom": [[6.34, 7.079, 9.976], [8.714, 6.766, 10.889], [0.696, 3.424, 10.863], [0.988, 9.949, 12.328], [7.18, 0.551, 10.145], [4.228, 0.771, 6.444], [3.615, 0.023, 8.798], [10.243, 6.296, 10.577], [8.544, 1.323, 6.56], [1.654, 8.799, 7.064], [7.317, 7.693, 6.541], [6.32, 3.353, 6.596], [7.839, 6.359, 12.198], [6.86, 3.195, 10.732], [10.498, 6.438, 8.985], [0.603, 4.597, 16.626], [6.361, 6.406, 11.489], [3.289, 8.769, 6.895], [4.272, 9.977, 7.413], [6.616, 8.626, 10.366], [9.234, 0.137, 12.822], [8.003, 4.765, 12.588], [1.027, 1.058, 6.275], [5.711, 3.114, 9.581], [3.034, 5.487, 8.461], [4.48, 2.246, 10.161], [7.544, 6.204, 7.183], [6.707, 10.214, 12.577], [8.376, 9.32, 8.424], [3.735, 1.163, 11.124], [7.014, 3.482, 12.321], [3.107, 3.1, 7.57], [0.102, 6.146, 7.405], [7.594, 2.522, 6.011], [7.888, 10.376, 6.144], [7.773, 2.216, 13.01], [9.104, 5.886, 6.876], [1.35, 9.315, 8.606], [10.407, 0.45, 11.687], [9.806, 10.383, 10.269], [10.146, 4.671, 10.875], [2.081, 4.222, 8.105], [1.308, 1.248, 7.88], [0.946, 4.78, 7.098], [2.177, 1.953, 5.497], [10.398, 2.055, 11.327], [8.712, 1.345, 8.204], [6.274, 10.038, 11.037], [7.343, 9.203, 7.144], [6.665, 4.953, 6.603], [3.637, 1.723, 12.589], [1.139, 9.95, 6.017], [4.661, 10.283, 11.09], [4.019, 5.656, 9.734], [8.544, 0.18, 9.328], [5.803, 9.532, 7.536], [6.145, 2.661, 8.074], [0.892, 7.412, 6.755], [7.179, 6.339, 8.762], [5.725, 3.756, 13.21], [1.426, 3.524, 9.425], [7.788, 0.614, 13.409], [2.012, 0.276, 8.992], [4.918, 3.121, 5.759], [3.468, 5.518, 11.223], [10.025, 1.533, 5.915], [1.625, 3.656, 12.122], [9.763, 3.802, 17.018], [5.208, 4.618, 9.432], [3.613, 2.255, 6.27], [4.75, 7.113, 9.577], [7.002, -0.9, 19.294], [2.69, 8.52, 23.622], [9.696, 6.849, 24.752], [0.957, 4.412, 23.144], [0.814, 4.514, 21.02], [9.655, 1.519, 22.637], [10.277, 0.721, 16.549], [9.706, 3.422, 23.649], [1.48, 5.642, 18.526], [6.132, 6.238, 20.874], [7.947, 5.604, 24.88], [7.304, 2.78, 18.955], [7.848, -0.131, 22.298], [6.195, 0.456, 24.326], [0.747, 0.116, 18.282], [7.597, 7.726, 21.249], [1.311, 7.246, 17.352], [4.684, 4.92, 21.228], [6.22, 0.993, 20.668], [4.438, -0.879, 24.159], [7.939, -0.88, 24.17], [6.194, 6.857, 24.745], [4.923, 7.868, 20.998], [4.422, 2.46, 22.174], [4.222, 2.356, 16.841], [9.906, 3.314, 18.598], [4.449, 8.043, 25.462], [9.698, 8.841, 19.93], [9.697, 0.452, 24.342], [0.843, -0.573, 20.197], [2.272, 6.496, 15.684], [6.307, 9.383, 21.099], [4.457, 4.415, 23.142], [7.946, 5.03, 21.159], [2.696, 0.456, 24.324], [0.883, 7.794, 21.525], [2.686, 5.95, 22.945], [8.158, 4.598, 19.134], [4.582, -0.165, 22.304], [9.815, 1.254, 20.498], [2.6, 9.079, 19.954], [2.7, 1.49, 22.538], [6.207, 3.429, 23.639], [9.775, 6.074, 19.317], [0.936, -0.882, 24.169], [6.188, 5.949, 22.94], [4.447, 5.602, 24.883], [10.318, 9.57, 15.534], [0.942, 8.039, 25.47], [2.018, 3.48, 18.625], [7.989, 0.939, 19.458], [7.936, 8.041, 25.471], [6.553, 5.71, 18.995], [2.706, 3.426, 23.641], [0.947, 5.598, 24.889], [7.959, 2.489, 22.163], [7.962, 4.413, 23.142], [2.288, 1.381, 20.495], [7.614, 0.451, 14.957], [1.507, 1.698, 16.114], [6.196, 8.522, 23.61], [2.592, 3.341, 16.508], [0.899, -0.058, 22.314], [0.845, 2.77, 20.065], [9.57, 7.122, 21.037], [6.186, 1.582, 22.632], [2.693, 6.852, 24.751], [3.042, 5.292, 17.241], [9.451, 2.613, 15.986], [0.912, 2.44, 22.298], [9.7, 5.946, 22.944], [9.69, 8.516, 23.625], [2.829, 7.526, 21.214], [2.738, 4.498, 14.769], [10.366, 4.416, 13.848], [8.804, 8.131, 17.456], [0.811, 6.827, 14.397], [8.598, 0.529, 17.678], [4.601, 2.97, 19.445], [8.325, 7.237, 13.435], [8.474, 4.795, 17.076], [3.072, 8.086, 12.255], [3.402, 7.925, 15.151], [0.652, 7.103, 11.601], [2.745, 6.247, 19.839], [6.642, 2.705, 15.808], [2.198, 0.871, 10.489], [10.201, 8.46, 13.54], [3.596, 3.904, 12.817], [3.059, 9.842, 17.063]]}, "run_times": ["melt and quench of 2 cells with the learned potential PET-MAD, 64 runs (161 atoms): 4,298 to 8,013 s each on 4 vCPUs (AMD EPYC).", "r²SCAN relaxation, 128 runs (161 atoms): 317 to 2,439 s each on 16 vCPUs (AMD EPYC, Intel Xeon).", "HSE06 single point, 4 runs (161 atoms): 705 to 939 s each on 16 vCPUs (AMD EPYC, Intel Xeon)."]}